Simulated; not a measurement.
{"formula": "LiN3", "space_group": "C2/m", "property": "the elastic constants, and the bulk, shear and Young's moduli", "method": {"name": "small strains, starting from the crystal as relaxed in r²SCAN+D4", "program": "our DFT code", "run_in": "r²SCAN+D4", "as_run": ["Our DFT code strained the relaxed crystal, in r²SCAN+D4."], "by_quantity": ["bulk modulus: r²SCAN+D4, Hill's mean"], "in_general": "The cell is strained slightly along each independent direction, its atoms are relaxed, and the elastic constants are read from the stresses, in the ground state's own method and magnetic order. The moduli are Hill's means for a dense polycrystal at 0 K. They say how a perfect crystal gives at first, and nothing of when it yields or breaks. Our DFT code, VASP or ABINIT gives the forces and stresses, and our own scripts fit the constants to them. Outside our DFT code they also relax the atoms, and they correct VASP's stress for its cutoff."}, "notes": ["Our DFT code strained the relaxed crystal, in r²SCAN+D4."], "caution": "Some of these results are doubtful; see the notes after them.", "structure": {"cell": {"a": 5.508, "b": 3.278, "c": 4.826, "beta": 104.76}, "sites": [["Li", "2a", 0, 0, 0], ["N", "2d", 0, 0.5, 0.5], ["N", "4i", 0.384, 0, 0.2602]], "relaxed_in": "r²SCAN+D4", "starting_structure": "a calculated one from the Materials Project"}, "values": {"bulk_modulus_in_GPa": 42, "shear_modulus_in_GPa": 19, "Young's_modulus_in_GPa": 48}, "notes_on_the_results": {"notes": ["Elastic constants in GPa (atoms relaxed under strains of about 1%, x along a and y in the plane of a and b): C₁₁ = 76.8, C₁₂ = 21.5, C₁₃ = 17.2, C₂₂ = 61.3, C₂₃ = 22.6, C₃₃ = 157, C₄₄ = 4.0, C₅₅ = 26.8, C₆₆ = 23.3, C₁₅ = 11.3, C₂₅ = 2.0, C₃₅ = 30.9, C₄₆ = −3.8.", "A polycrystal, by Hill's mean: bulk modulus 41.6 GPa, shear modulus 18.5 GPa, Young's modulus 48.4 GPa, Poisson's ratio 0.31. The crystal is so anisotropic that the mean is only a rough guide, since Reuss's and Voigt's bounds put the shear modulus between 10.7 and 26.4 GPa.", "A scan of these strained cells with the program dftd4 found no sharp step in D4."]}, "run_times": {"this_calculation": ["Our DFT code, r²SCAN+D4 relaxation in a fixed cell for the elastic constants, 9 runs (4 atoms, 405 k-points): from 5 s (3 steps) to 8 s (4 steps) on 4 vCPUs (AMD EPYC), summing to 60 s.", "dftd4, D4 dispersion coefficients under strain (4 atoms): 2 s on 4 vCPUs (AMD EPYC).", "Together these used 4.1 vCPU-minutes."]}}